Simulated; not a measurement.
{"material": "amorphous Mg₀.₆La₀.₄O₁.₂ on monolayer MoS₂", "family": "amorphous insulators on monolayer channels", "design": {"channel": "MoS2", "host": "Mg", "guest": "La", "share": 0.4, "nitrogen": 0}, "what": "one periodic stack of amorphous Mg₀.₆La₀.₄O₁.₂ and monolayer MoS₂, with two interfaces", "formula": "La22Mg33Mo12H8O70S24", "method": "A stack is periodic, with one perfect trigonal prismatic sheet of 12 formula units between the two faces of a film of the insulator. The film was melted and quenched alone by the learned potential PET-MAD, with every mass set to 25 u, and four hydrogens on each face, which extra anions balance (two H₂O in an oxide). Restraints kept it within 21 Å, the anions apart, and each hydrogen on an anion near its face. That potential, with D3's dispersion, laid the sheet on the film and set the stack's height. Then r²SCAN+rVV10 relaxed its atoms for up to about eight steps at Γ, and r²SCAN at one other k-point lined up the sheet and the film's middle by the potentials at their atoms. The insulator's edges are medians over 6 cells of the glass alone, which PET-MAD quenched and r²SCAN relaxed. They are from PBE0 with 1/ε∞ of exact exchange, in one snapshot of PET-MAD's zero-point and 300 K vibrations. The sheet is cut from the 2H crystal, as r²SCAN+rVV10 relaxes that. Its edges are the free sheet's in HSE06, each moved as spin–orbit coupling moves r²SCAN's. The code is our DFT code, but for the crystal, the spin–orbit shifts and the glass's ε∞, which are VASP's.", "check_against_measurements": {"summary": "This method failed its check, against 20 barriers for holes by photoemission on MoS₂ and WS₂ of one or more layers. A change of insulator was 1.31 eV off (root mean square), where 0.5 was allowed and predicting no change gives 1.28. The values were 1.0 eV off, and the worst, one each of TiO₂ and ZnO, 2.5 eV. Three changes of channel on silica were 0.95 eV off, against 0.57. Six conduction edges by internal photoemission were from 0.4 eV too low to 1.4 eV too high. These figures are from before hydrogen was tethered to the anions in the melt. The channel's gap, which the barrier for electrons subtracts, is unchecked, as are the density, the permittivity and the bonds.", "properties": {}}, "caveats": ["The barriers rest on the dipoles of the film's faces, which the potential and the assumed amount of hydrogen set, and the standard errors leave that out. The potential feels no long-range field, and nothing keeps a film unpolarised. So a stack's barriers are for the film's middle, between faces whose own can differ by 2 eV. An insulator that is grown on a sheet may meet it quite differently, and its screening of the sheet's gap isn't included.", "A stack has a gap if r²SCAN gives it over 0.3 eV at its one k-point. The others are averaged in, and the mean is unsound if they are the majority.", "By our own rule, a cell is partly crystallised if its cations' strongest Bragg peak is over half a perfect crystal's. Glassy ones have 0.15 to 0.4 of it, and some lie between.", "The hybrid's gaps of these glasses can miss those of real films by about 2 eV either way. Silica's is 9.9 eV against a measured 8.9 (Afanas'ev and Stesmans, 2000).", "The quick quench leaves defects in some films, such as molecules of water, or silicon with under four anions."], "this_stack": {"electron_barrier_ev": 3.329, "hole_barrier_ev": -0.026, "r2scan_gap_at_one_k_point_ev": 0.907}, "mean_of_all_stacks": {"electron_barrier_ev": 3.399, "hole_barrier_ev": -0.094, "percent_with_a_gap": 87.5}, "partly_crystallised": false, "strongest_bragg_peak_of_the_cations": 0.279, "closest_pair_across_without_hydrogen": {"atoms": "S–O", "angstrom": 2.8}, "hydrogens_on_no_anion": 0, "oxygens_with_two_or_more_hydrogens": 0, "quench_ps": 15.6, "structure_from_learned_potential": {"lattice_angstrom": [[11.0, 0.0, 0.0], [-5.5, 9.526, 0.0], [0.0, 0.0, 25.96]], "sites_fractional": [["Mo", 0.1467, 0.6491, 0.0552], ["S", 0.8131, 0.3143, 0.9955], ["S", 0.813, 0.3145, 0.1158], ["Mo", 0.3137, 0.9821, 0.0544], ["S", 0.9789, 0.6471, 0.9962], ["S", 0.9803, 0.6482, 0.1155], ["Mo", 0.1473, 0.1477, 0.0542], ["S", 0.8117, 0.8117, 0.9966], ["S", 0.8139, 0.8139, 0.1157], ["Mo", 0.313, 0.4807, 0.0551], ["S", 0.9787, 0.1477, 0.9951], ["S", 0.9792, 0.1461, 0.1136], ["Mo", 0.4789, 0.8149, 0.0557], ["S", 0.1462, 0.4814, 0.9953], ["S", 0.1475, 0.4838, 0.1148], ["Mo", 0.4798, 0.3134, 0.0547], ["S", 0.1453, 0.98, 0.9943], ["S", 0.1478, 0.9825, 0.1145], ["Mo", 0.6459, 0.6465, 0.0562], ["S", 0.3142, 0.3152, 0.9943], ["S", 0.3139, 0.3141, 0.1142], ["Mo", 0.8127, 0.9796, 0.0555], ["S", 0.4799, 0.648, 0.9963], ["S", 0.4784, 0.6477, 0.1155], ["Mo", 0.6466, 0.1492, 0.0557], ["S", 0.3134, 0.8147, 0.9947], ["S", 0.3123, 0.8163, 0.1146], ["Mo", 0.8133, 0.4801, 0.0557], ["S", 0.4812, 0.1483, 0.9949], ["S", 0.4791, 0.1483, 0.115], ["Mo", 0.9804, 0.8139, 0.0555], ["S", 0.6476, 0.4813, 0.9961], ["S", 0.6449, 0.4791, 0.1147], ["Mo", 0.979, 0.315, 0.0554], ["S", 0.6473, 0.9819, 0.9966], ["S", 0.647, 0.9815, 0.1155], ["Mg", 0.3356, 0.0592, 0.7577], ["O", 0.6361, 0.8175, 0.4315], ["O", 0.5963, 0.5911, 0.34], ["O", 0.3584, 0.0289, 0.3105], ["O", 0.9539, 0.1017, 0.7766], ["O", 0.0973, 0.1398, 0.4262], ["O", 0.3187, 0.786, 0.4455], ["La", 0.555, 0.2154, 0.4612], ["La", 0.481, 0.645, 0.7699], ["O", 0.9497, 0.8326, 0.7876], ["La", 0.957, 0.8988, 0.4644], ["La", 0.9453, 0.2372, 0.6959], ["La", 0.7205, 0.8455, 0.3463], ["O", 0.5191, 0.4338, 0.6689], ["O", 0.6422, 0.2472, 0.2976], ["O", 0.6742, 0.7683, 0.7143], ["O", 0.863, 0.9556, 0.8963], ["O", 0.2343, 0.1921, 0.6439], ["O", 0.7265, 0.458, 0.42], ["La", 0.5495, 0.4689, 0.5737], ["Mg", 0.4669, 0.242, 0.3314], ["O", 0.1802, 0.3146, 0.5102], ["O", 0.3948, 0.2769, 0.3953], ["Mg", 0.5896, 0.8791, 0.2484], ["Mg", 0.1757, 0.5746, 0.7168], ["O", 0.3768, 0.6962, 0.6971], ["Mg", 0.4813, 0.6812, 0.6371], ["O", 0.369, 0.663, 0.8503], ["Mg", 0.31, 0.3843, 0.6734], ["O", 0.4912, 0.8012, 0.3158], ["Mg", 0.8992, 0.5578, 0.6644], ["O", 0.9309, 0.2659, 0.6006], ["La", 0.0614, 0.1485, 0.5775], ["O", 0.9213, 0.3326, 0.7856], ["O", 0.4327, 0.9405, 0.7719], ["O", 0.116, 0.6743, 0.7666], ["O", 0.7826, 0.2916, 0.5012], ["O", 0.7305, 0.5289, 0.2326], ["Mg", 0.8823, 0.7423, 0.5886], ["Mg", 0.0683, 0.6177, 0.2923], ["O", 0.3036, 0.0527, 0.4748], ["O", 0.6555, 0.8632, 0.8075], ["O", 0.8709, 0.0374, 0.514], ["Mg", 0.4786, 0.1388, 0.2493], ["O", 0.0707, 0.7747, 0.4694], ["O", 0.7393, 0.0265, 0.2897], ["Mg", 0.7818, 0.6026, 0.3636], ["La", 0.2619, 0.8467, 0.5219], ["La", 0.0499, 0.0237, 0.846], ["O", 0.8677, 0.5426, 0.5882], ["O", 0.883, 0.7999, 0.384], ["Mg", 0.6552, 0.109, 0.3393], ["O", 0.3491, 0.497, 0.6088], ["La", 0.6495, 0.8282, 0.5299], ["O", 0.9847, 0.4304, 0.2568], ["O", 0.5229, 0.0544, 0.397], ["O", 0.6999, 0.0638, 0.7037], ["Mg", 0.5171, 0.9025, 0.4378], ["O", 0.9338, 0.0318, 0.6553], ["O", 0.4771, 0.9645, 0.2251], ["Mg", 0.2251, 0.2833, 0.375], ["O", 0.4884, 0.175, 0.712], ["O", 0.1496, 0.5916, 0.5442], ["O", 0.8449, 0.2239, 0.3738], ["O", 0.777, 0.5171, 0.7235], ["O", 0.1921, 0.4022, 0.7297], ["Mg", 0.7968, 0.4179, 0.2678], ["O", 0.2831, 0.0503, 0.8293], ["La", 0.6424, 0.8207, 0.892], ["O", 0.6389, 0.3047, 0.8099], ["Mg", 0.4248, 0.2213, 0.6504], ["Mg", 0.7328, 0.9148, 0.6612], ["O", 0.1451, 0.2171, 0.3103], ["O", 0.3605, 0.5071, 0.2586], ["O", 0.2157, 0.9432, 0.7011], ["Mg", 0.8207, 0.8972, 0.7646], ["Mg", 0.7155, 0.6356, 0.683], ["O", 0.5865, 0.5674, 0.8808], ["Mg", 0.0865, 0.9683, 0.6534], ["O", 0.4679, 0.6083, 0.5136], ["Mg", 0.2054, 0.6119, 0.4067], ["Mg", 0.1945, 0.5138, 0.225], ["La", 0.2528, 0.9324, 0.3895], ["Mg", 0.274, 0.3025, 0.2538], ["O", 0.9341, 0.7524, 0.6666], ["La", 0.2743, 0.8229, 0.8384], ["La", 0.8996, 0.5486, 0.4931], ["Mg", 0.5848, 0.3681, 0.7381], ["O", 0.5356, 0.9803, 0.8769], ["O", 0.4723, 0.3592, 0.495], ["La", 0.5136, 0.5335, 0.4336], ["O", 0.2218, 0.6945, 0.2427], ["La", 0.4481, 0.9395, 0.685], ["O", 0.6783, 0.7032, 0.6122], ["Mg", 0.34, 0.8392, 0.2904], ["O", 0.1268, 0.3028, 0.2116], ["O", 0.4444, 0.2995, 0.2606], ["O", 0.0231, 0.4864, 0.6694], ["Mg", 0.5574, 0.5254, 0.2593], ["Mg", 0.0455, 0.7922, 0.7334], ["La", 0.6908, 0.1538, 0.5737], ["Mg", 0.2737, 0.5074, 0.5403], ["O", 0.0459, 0.6575, 0.8729], ["La", 0.6749, 0.1082, 0.7959], ["La", 0.9562, 0.2253, 0.288], ["La", 0.8804, 0.5113, 0.8036], ["La", 0.4313, 0.3192, 0.851], ["O", 0.573, 0.8859, 0.6148], ["La", 0.9637, 0.2464, 0.4568], ["O", 0.5317, 0.2219, 0.5906], ["O", 0.6593, 0.7468, 0.2435], ["Mg", 0.4004, 0.5985, 0.3241], ["O", 0.2992, 0.4957, 0.3874], ["O", 0.0169, 0.4757, 0.4313], ["Mg", 0.0136, 0.4725, 0.5952], ["O", 0.4773, 0.437, 0.7782], ["O", 0.0575, 0.9265, 0.5743], ["Mg", 0.2744, 0.2179, 0.4706], ["Mg", 0.0907, 0.3027, 0.7954], ["Mg", 0.8612, 0.4096, 0.3818], ["O", 0.7875, 0.7007, 0.5141], ["O", 0.1986, 0.7268, 0.3481], ["O", 0.8869, 0.5388, 0.3269], ["O", 0.546, 0.9847, 0.5094], ["O", 0.2071, 0.2765, 0.8457], ["H", 0.409, 0.9086, 0.1991], ["H", 0.7556, 0.5563, 0.1975], ["H", 0.7383, 0.7651, 0.2223], ["H", 0.0859, 0.259, 0.1794], ["H", 0.0232, 0.6454, 0.9091], ["H", 0.539, 0.0352, 0.9063], ["H", 0.314, 0.5768, 0.8692], ["H", 0.6287, 0.5597, 0.9124]]}, "structure_after_r2scan": {"lattice_angstrom": [[11.0, 0.0, 0.0], [-5.5, 9.526, 0.0], [0.0, 0.0, 25.96]], "sites_fractional": [["Mo", 0.1225, 0.6242, 0.055], ["S", 0.7886, 0.2897, 0.9961], ["S", 0.789, 0.2894, 0.1169], ["Mo", 0.2886, 0.956, 0.055], ["S", 0.953, 0.6212, 0.9962], ["S", 0.9562, 0.6236, 0.1161], ["Mo", 0.1219, 0.1229, 0.0544], ["S", 0.7876, 0.7878, 0.9959], ["S", 0.7894, 0.7883, 0.1161], ["Mo", 0.2885, 0.4561, 0.0549], ["S", 0.9534, 0.1215, 0.9947], ["S", 0.9556, 0.1213, 0.1152], ["Mo", 0.4544, 0.7891, 0.056], ["S", 0.1208, 0.4556, 0.995], ["S", 0.1236, 0.4597, 0.1149], ["Mo", 0.4553, 0.2893, 0.0547], ["S", 0.121, 0.9554, 0.9943], ["S", 0.1224, 0.957, 0.1151], ["Mo", 0.6214, 0.6213, 0.0565], ["S", 0.289, 0.29, 0.9941], ["S", 0.2896, 0.2892, 0.1145], ["Mo", 0.7894, 0.9551, 0.0559], ["S", 0.4563, 0.6235, 0.9957], ["S", 0.4535, 0.6215, 0.1162], ["Mo", 0.6226, 0.1236, 0.0565], ["S", 0.2893, 0.7897, 0.9946], ["S", 0.2877, 0.79, 0.1155], ["Mo", 0.7877, 0.4554, 0.0566], ["S", 0.4568, 0.1228, 0.9951], ["S", 0.4543, 0.1232, 0.1157], ["Mo", 0.9551, 0.7894, 0.0554], ["S", 0.6232, 0.4563, 0.9956], ["S", 0.6191, 0.4534, 0.1161], ["Mo", 0.9553, 0.2892, 0.056], ["S", 0.6231, 0.9575, 0.9971], ["S", 0.6226, 0.9553, 0.1163], ["Mg", 0.3418, 0.0663, 0.7578], ["O", 0.6464, 0.829, 0.4308], ["O", 0.6055, 0.5998, 0.3368], ["O", 0.3572, 0.0277, 0.3089], ["O", 0.9641, 0.1122, 0.7792], ["O", 0.1032, 0.146, 0.4264], ["O", 0.3227, 0.7936, 0.4435], ["La", 0.5603, 0.2209, 0.4598], ["La", 0.4909, 0.6577, 0.7698], ["O", 0.9593, 0.8442, 0.7863], ["La", 0.9612, 0.9051, 0.4644], ["La", 0.956, 0.245, 0.6964], ["La", 0.7285, 0.8528, 0.347], ["O", 0.5292, 0.4454, 0.6706], ["O", 0.6438, 0.2433, 0.2931], ["O", 0.6819, 0.7778, 0.7151], ["O", 0.876, 0.9553, 0.9058], ["O", 0.2436, 0.2007, 0.6458], ["O", 0.7337, 0.4653, 0.4188], ["La", 0.558, 0.4772, 0.5736], ["Mg", 0.4693, 0.2396, 0.3297], ["O", 0.1849, 0.3211, 0.511], ["O", 0.4031, 0.2822, 0.3936], ["Mg", 0.5915, 0.88, 0.2478], ["Mg", 0.1839, 0.5831, 0.7178], ["O", 0.385, 0.705, 0.6976], ["Mg", 0.4874, 0.6885, 0.637], ["O", 0.3813, 0.6737, 0.8527], ["Mg", 0.3191, 0.3939, 0.6744], ["O", 0.4967, 0.8034, 0.3148], ["Mg", 0.9035, 0.5623, 0.6645], ["O", 0.9387, 0.2724, 0.6014], ["La", 0.0698, 0.1561, 0.5786], ["O", 0.9279, 0.3412, 0.787], ["O", 0.4401, 0.9467, 0.7729], ["O", 0.1257, 0.6829, 0.7686], ["O", 0.7878, 0.2952, 0.4999], ["O", 0.7283, 0.5219, 0.2262], ["Mg", 0.8895, 0.7489, 0.5881], ["Mg", 0.0706, 0.6219, 0.2905], ["O", 0.3065, 0.0576, 0.4737], ["O", 0.6732, 0.8775, 0.8104], ["O", 0.878, 0.0441, 0.5153], ["Mg", 0.4757, 0.1325, 0.2477], ["O", 0.0744, 0.7801, 0.4687], ["O", 0.7462, 0.0293, 0.2865], ["Mg", 0.788, 0.6079, 0.3618], ["La", 0.2677, 0.8563, 0.522], ["La", 0.0555, 0.029, 0.8458], ["O", 0.8695, 0.5443, 0.5886], ["O", 0.8915, 0.8054, 0.3819], ["Mg", 0.6612, 0.1131, 0.3377], ["O", 0.3555, 0.5043, 0.609], ["La", 0.6545, 0.8359, 0.5302], ["O", 0.9914, 0.4357, 0.2537], ["O", 0.5288, 0.0609, 0.3948], ["O", 0.7099, 0.0712, 0.7052], ["Mg", 0.5218, 0.91, 0.4373], ["O", 0.943, 0.0375, 0.6578], ["O", 0.473, 0.9575, 0.2215], ["Mg", 0.2325, 0.2881, 0.375], ["O", 0.4999, 0.1861, 0.715], ["O", 0.1563, 0.6001, 0.5441], ["O", 0.8515, 0.2296, 0.3711], ["O", 0.7872, 0.5288, 0.7256], ["O", 0.2011, 0.4121, 0.7317], ["Mg", 0.7972, 0.4165, 0.2654], ["O", 0.2895, 0.06, 0.8301], ["La", 0.6483, 0.8301, 0.8927], ["O", 0.6482, 0.3191, 0.8136], ["Mg", 0.4354, 0.2318, 0.6524], ["Mg", 0.741, 0.9213, 0.6602], ["O", 0.1502, 0.2223, 0.3098], ["O", 0.3633, 0.5109, 0.2581], ["O", 0.2257, 0.949, 0.7006], ["Mg", 0.8322, 0.9109, 0.7627], ["Mg", 0.7246, 0.6465, 0.6831], ["O", 0.595, 0.5811, 0.8854], ["Mg", 0.0953, 0.9749, 0.6534], ["O", 0.4745, 0.6148, 0.5126], ["Mg", 0.213, 0.6153, 0.4066], ["Mg", 0.1984, 0.5177, 0.2261], ["La", 0.2506, 0.9315, 0.3904], ["Mg", 0.2787, 0.3063, 0.2535], ["O", 0.9423, 0.7588, 0.6661], ["La", 0.2816, 0.8302, 0.838], ["La", 0.9056, 0.554, 0.4933], ["Mg", 0.5934, 0.3811, 0.7394], ["O", 0.5429, 0.9895, 0.8792], ["O", 0.4776, 0.3638, 0.4951], ["La", 0.5254, 0.5397, 0.4344], ["O", 0.2269, 0.7043, 0.2393], ["La", 0.4578, 0.9484, 0.6848], ["O", 0.6866, 0.7149, 0.6126], ["Mg", 0.3436, 0.8394, 0.293], ["O", 0.1363, 0.3092, 0.2082], ["O", 0.4486, 0.301, 0.2577], ["O", 0.0319, 0.4963, 0.6701], ["Mg", 0.5626, 0.5291, 0.2567], ["Mg", 0.0535, 0.7983, 0.7329], ["La", 0.698, 0.1623, 0.5735], ["Mg", 0.2811, 0.5155, 0.5399], ["O", 0.0485, 0.6823, 0.8752], ["La", 0.6815, 0.1213, 0.7953], ["La", 0.9606, 0.23, 0.2888], ["La", 0.8897, 0.5208, 0.8047], ["La", 0.4378, 0.3278, 0.8513], ["O", 0.5791, 0.8951, 0.6151], ["La", 0.9713, 0.2537, 0.4581], ["O", 0.5406, 0.2314, 0.5922], ["O", 0.6545, 0.7444, 0.2349], ["Mg", 0.4121, 0.6013, 0.3246], ["O", 0.3102, 0.5015, 0.3879], ["O", 0.0243, 0.4808, 0.4306], ["Mg", 0.0218, 0.4793, 0.5957], ["O", 0.4825, 0.4465, 0.7795], ["O", 0.0653, 0.9327, 0.5735], ["Mg", 0.279, 0.224, 0.4716], ["Mg", 0.0993, 0.3134, 0.7974], ["Mg", 0.8698, 0.4169, 0.3814], ["O", 0.7895, 0.7015, 0.5138], ["O", 0.1998, 0.7239, 0.3466], ["O", 0.8878, 0.5395, 0.3238], ["O", 0.5469, 0.9901, 0.509], ["O", 0.2113, 0.2838, 0.8493], ["H", 0.3841, 0.8799, 0.2087], ["H", 0.799, 0.6065, 0.2099], ["H", 0.7333, 0.7718, 0.2124], ["H", 0.0746, 0.2506, 0.1815], ["H", 0.0202, 0.6718, 0.9107], ["H", 0.5436, 0.0527, 0.9051], ["H", 0.3252, 0.5819, 0.8681], ["H", 0.682, 0.5867, 0.8961]]}, "definitions": "The barrier for holes is the channel's valence edge less the insulator's, and that for electrons is the insulator's conduction edge less the channel's. By our own rule, the glass's valence edge passes over one filled level for every 20 anions, which in oxides usually puts it 0.2 to 0.7 eV under the highest, and with nitrogen can put it further. Its conduction edge passes over up to as many empty levels that are spread over fewer than ten atoms.", "run_times": ["r²SCAN and HSE06 on the channel in our DFT code, 2 runs (3 to 12 atoms): 8 to 30 s each on 16 vCPUs (AMD EPYC, Intel Xeon).", "melt, quench and vibrations of the glass with PET-MAD, 6 runs (110 atoms): 2,169 to 2,348 s each on 4 vCPUs (AMD EPYC).", "r²SCAN relaxation of the glass in our DFT code, 6 runs (110 atoms): 108 to 551 s each on 16 vCPUs (AMD EPYC).", "levels of the glass in our DFT code, once with HSE06 and twice with dielectric-dependent PBE0, 6 runs (110 atoms): 311 to 497 s each on 16 vCPUs (AMD EPYC).", "melt and quench of the film with PET-MAD, 16 runs (133 atoms): 768 to 2,721 s each on 4 vCPUs (AMD EPYC, Intel Xeon).", "relaxation of the sheet on the film with PET-MAD and D3, 16 runs (169 atoms): 259 to 857 s each on 4 vCPUs (AMD EPYC, Intel Xeon).", "r²SCAN+rVV10 relaxation of the stack in our DFT code, 16 runs (169 atoms): 80 to 221 s each on 16 vCPUs (AMD EPYC, Intel Xeon)."]}